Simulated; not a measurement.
{"formula": "LaAgMo2O8", "space_group": "I-4", "property": "band gap under pressure", "method": {"name": "r²SCAN, from cells of slightly less and more volume with the shape and atoms relaxed, at 0 K", "program": "dft", "known_error": "In our tests of r²SCAN on nine mostly stiff crystals without moments, the gap's dE/d ln V was on average 1.0 eV from the measured one and its dE/dP 7 meV per GPa, though a soft crystal's error per GPa can be many times that."}, "notes": ["The remaining notes are on the crystal's structure and ground state.", "r²SCAN puts Cu's and Ag's filled d levels too high, so such a compound's gap is typically 0.8 to 1.5 eV too narrow, and can close."], "structure": {"cell": {"a": 5.372, "c": 11.588}, "sites": [["Ag", "2a", 0, 0, 0], ["La", "2c", 0, 0.5, 0.25], ["Mo", "2b", 0, 0, 0.5], ["Mo", "2d", 0, 0.5, 0.75], ["O", "8g", 0.1407, 0.2336, 0.4133], ["O", "8g", 0.1482, 0.7372, 0.832]], "relaxed_in": "r²SCAN", "starting_structure": "a calculated one from the Alexandria database"}, "values": {"gap_slope_with_pressure_meV_per_GPa": -46.8, "gap_slope_with_log_volume_eV": 3.8, "least_direct_gap_slope_with_log_volume_eV": 3.9, "hydrostatic_bulk_modulus_GPa": 81.2}, "ground_state": {"method": "r²SCAN", "program": "dft", "energy_above_hull_meV_per_atom": 0, "band_gap_eV": 2.82, "magnetic_order": "none"}, "notes_on_the_results": {"notes": ["With 2% less and more volume (steps of 0.02 in ln V), and the shape and atoms relaxed, the pressure changes by +1.70 and −1.55 GPa, which is a bulk modulus of 81.2 GPa. Each 1% of volume changes a by 0.29% and c by 0.41%.", "The r²SCAN gap changes by −76 meV when squeezed and by +76 meV when stretched, so dE/d ln V is 3.80 eV and dE/dP is −46.8 meV per GPa.", "The least direct gap changes by −79 meV when squeezed and by +77 meV when stretched, so its dE/d ln V is 3.90 eV and its dE/dP is −48.0 meV per GPa."]}, "run_times": {"this_property": ["r²SCAN relaxation in a fixed cell, 5 runs (12 atoms, 245 k-points): from 11 s (2 steps) to 21 s (4 steps) on 16 vCPUs (AMD EPYC), summing to 76 s.", "r²SCAN single point with band energies, 3 runs (12 atoms, 75 k-points, bands at 29 k-points): 14 to 15 s each on 4 vCPUs (AMD EPYC), summing to 43 s.", "Together these used 23 vCPU-minutes."]}}